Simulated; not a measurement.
{"formula": "Ag3RuBr2F6", "space_group": "C2/m", "property": "Mössbauer parameters", "of": {"nucleus": "99Ru"}, "method": {"name": "r²SCAN", "program": "dft", "known_error": "In our tests its isomer shifts missed 11 measured ones by 0.06 mm/s on average, of a range of 1.9."}, "notes": ["The parameters are for atoms at rest. Velocities are for the γ ray of 89.4 keV. The coupling is eQVzz, for the excited level's tabulated quadrupole moment Q of +231 mb (Stone, IAEA, INDC(NDS)-0833, 2021).", "The hyperfine field rests on the calculated magnetic order, leaves out its orbital and dipolar parts, which can be as large, and isn't given as a value. In our tests on two oxides, with parallel spins, it was 0.9 and 2.9 times the measured one.", "The isomer shift is against Ru metal, from the density at the nucleus by a straight line that is fitted to the measured shifts of 11 sites. Four of those are complex ions, which we calculated in salts of our own choice. We haven't compared this nucleus's calculated couplings with measured ones.", "The gradients are those of the magnetic state, whose order, uneven filling of the orbitals or slight distortion can give a site a gradient or an asymmetry that the structure's symmetry forbids.", "The gradient at Ru depends on how its open d shell is filled, which spin–orbit coupling, left out here, can change. In our tests on four salts of Fe with nearly degenerate d orbitals, the splittings were mostly 1.6 to 3 times too large.", "The remaining notes are on the crystal's structure and ground state.", "r²SCAN can choose the wrong magnetic order, or give one to a crystal that really has none."], "caution": "The crystal's structure or ground state is in some doubt; see the notes after the results.", "structure": {"cell": {"a": 13.509, "b": 6.873, "c": 4.706, "beta": 90.43}, "sites": [["Ag", "2a", 0, 0, 0], ["Ag", "4f", 0.25, 0.25, 0.5], ["Ru", "2d", 0, 0.5, 0.5], ["Br", "4i", 0.1883, 0, 0.1316], ["F", "4i", 0.3857, 0, 0.725], ["F", "8j", 0.0599, 0.3037, 0.721]], "relaxed_in": "r²SCAN", "starting_structure": "a calculated one from the Alexandria database"}, "values": {"sites": {"Ru": {"isomer_shift_mm_per_s": -0.03, "quadrupole_coupling_mm_per_s": -0.29, "Vzz_1e21_V_per_m2": -3.7, "asymmetry": 0.12, "Vzz_axis": "at 22° to its shortest bond (to F)", "contact_hyperfine_field_T": null}}}, "ground_state": {"method": "r²SCAN", "program": "dft", "energy_above_hull_meV_per_atom": 0, "magnetic_order": "antiferromagnetic"}, "notes_on_the_results": {"notes": ["At Ru the calculation gives a contact hyperfine field of size 51.6 T.", "By Löwdin's projections, Ru's d orbitals hold 5.64 electrons, and dxy + dx²−y² − (dxz + dyz)/2 − dz² is −0.05, with z along the axis of Vzz. These counts move charge from anions to cations, so they compare only between sites with like neighbours, and to about 0.03 electron. A positive imbalance makes Vzz more positive, but uneven p orbitals, which aren't counted, often outweigh it.", "The remaining notes are on the crystal's structure and ground state.", "Without a U, the gap in r²SCAN of a compound with moments on an open d shell can be several times too narrow.", "The ground state leaves out spin–orbit coupling, which is strong on Ru, and can change or remove the moments, and with them the order and any gap."]}, "run_times": {"this_property": ["r²SCAN single point with electric field gradients (24 atoms, 96 k-points, spin-polarised): 37 s on 16 vCPUs (Intel Xeon).", "r²SCAN single point (24 atoms, 96 k-points, spin-polarised): 33 s on 16 vCPUs (Intel Xeon).", "Together these used 19 vCPU-minutes."]}}